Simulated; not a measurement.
{"material": "monolayer PbI₂ on VN(100)", "family": "contacts to monolayer semiconductors", "design": {"channel": "PbI2", "contact": "VN", "face": null}, "system": "monolayer PbI₂ on VN(100)", "channel": "PbI₂", "contact": "VN", "contact_structure": "rock salt", "contact_face": "(100)", "method": "One unstrained sheet on a slab of the contact, relaxed in r²SCAN+rVV10 by our DFT code, with 0.1 eV of Gaussian smearing, from a structure that the learned potential PET-MAD had chosen and relaxed. The Fermi level and the electrostatic potential are from r²SCAN+rVV10 single points in our DFT code. The work of separation is from r²SCAN+rVV10 single points on the whole and its two parts, in our DFT code. The free sheet's HSE06 band edges, from our DFT code, with spin–orbit shifts from HSE06 runs with and without the coupling in our DFT code, are placed by the electrostatic potential at the sheet's innermost atoms. The values are the cells' weighted mean. The check against measurements used spin–orbit shifts from r²SCAN+rVV10 in VASP, and wasn't repeated with the shifts that are used here.", "check_against_measurements": {"summary": "Against published spectra of 18 monolayers on clean conductors (such as those of Bruix et al.), hole barriers were 0.20 eV off (root mean square, and 0.64 at worst), and the change from one channel to another 0.13 eV off, while three monolayer transistors' electron barriers (Xing et al. and Liu et al.) were 0.16 to 0.63 eV under the calculated ones. The change from one contact to another is much less sure: in those spectra it was 0.23 eV off, no better than predicting no change (0.20), and in devices, mostly of thicker flakes that were calculated as one sheet, it was 0.34 eV off against 0.42, a gain that rests on one laboratory's series, with only 5 of 14 large calculated changes measured at half their size or more. One more measured contact gave no result, as its relaxation didn't settle. A later comparison, with one spectrum each of MoSSe, WSSe, PtTe₂, phosphorene, arsenene and PbI₂ (such as that of Sakano et al.), was worse: their hole barriers were 0.38 eV off (0.73 for phosphorene), and a change of channel 0.41 eV, against 0.73 for predicting none. Beyond those, only the dichalcogenides of Mo and W, PtSe₂, InSe and GaSe were compared. The other properties, the metallic compounds and most of the other contacts weren't.", "properties": {"electron barrier": {"bar": "missed, with an error of 0.23 eV in a change of contact in spectra, against 0.20 for predicting no change, though it met the bar in devices and, over all the spectra, for a change of channel", "least_change_taken_as_resolved": "0.45 eV"}, "hole barrier": {"bar": "missed, with an error of 0.23 eV in a change of contact in spectra, against 0.20 for predicting no change, though it met the bar in devices and, over all the spectra, for a change of channel", "least_change_taken_as_resolved": "0.45 eV"}}, "failed": {"a barrier's change between two contacts, against spectra": "an error in a change of 0.23 eV, against a bar of 0.40 and 0.20 for predicting no change, though it beat that against devices"}}, "limits": "This is an ideal, clean and static contact to an undoped sheet, unlike a metal that is evaporated straight onto one. The free sheet's edges are moved rigidly, which leaves out the contact's screening of the gap and the mixing of their states. Barriers read from transistors can be far lower. Only pure Fe, Co and Ni have spin, and no charge density wave is looked for, though a contact's free top layer can relax into one. The sheet can shift one thin slab's work function by up to about 0.3 eV.", "caution": "Some of these results are doubtful; see the notes after them.", "definitions": "The electron barrier is the sheet's conduction edge less the Fermi level, and the hole barrier the Fermi level less its valence edge. The spacing is between the two facing planes of atoms. The work of separation parts the two without letting either relax.", "free_sheet": {"structure": "1T", "lattice_A": [4.556, 4.556], "ionisation_energy_eV": 6.732, "electron_affinity_eV": 4.278}, "values": {"electron_barrier_eV": -0.439, "hole_barrier_eV": 2.893, "work_function_of_slab_underside_eV": 3.794, "vacuum_level_change_on_adding_sheet_eV": 0.022, "rigid_work_of_separation_J_per_m2": 0.308, "spacing_between_outer_planes_A": 3.35}, "cells": [{"contact_thickness": "5 planes", "contact_strains": [0.0203, -0.0182], "area_A2": 125.82, "weight": 0.5, "values": {"electron_barrier_eV": -0.416, "hole_barrier_eV": 2.87, "work_function_of_slab_underside_eV": 3.803, "vacuum_level_change_on_adding_sheet_eV": 0.038, "rigid_work_of_separation_J_per_m2": 0.304, "spacing_between_outer_planes_A": 3.372}, "largest_force_eV_per_A": 0.028, "structure_from_learned_potential": {"cell_A": [[-2.278, 11.836, 0.0], [-9.111, -7.891, 0.0], [0.0, 0.0, 29.547]], "symbols": ["I", "Pb", "I", "I", "Pb", "I", "I", "Pb", "I", "I", "Pb", "I", "I", "Pb", "I", "I", "Pb", "I", "I", "Pb", "I", "V", "V", "V", "V", "V", "V", "V", "V", "V", "V", "V", "V", "V", "V", "V", "N", "N", "N", "N", "N", "N", "N", "N", "N", "N", "N", "N", "N", "N", "N", "V", "V", "V", "V", "V", "V", "V", "V", "V", "V", "V", "V", "V", "V", "V", "N", "N", "N", "N", "N", "N", "N", "N", "N", "N", "N", "N", "N", "N", "N", "V", "V", "V", "V", "V", "V", "V", "V", "V", "V", "V", "V", "V", "V", "V", "N", "N", "N", "N", "N", "N", "N", "N", "N", "N", "N", "N", "N", "N", "N", "V", "V", "V", "V", "V", "V", "V", "V", "V", "V", "V", "V", "V", "V", "V", "N", "N", "N", "N", "N", "N", "N", "N", "N", "N", "N", "N", "N", "N", "N", "V", "V", "V", "V", "V", "V", "V", "V", "V", "V", "V", "V", "V", "V", "V", "N", "N", "N", "N", "N", "N", "N", "N", "N", "N", "N", "N", "N", "N", "N"], "positions_A": [[-8.057, -4.642, 22.513], [-8.065, -2.008, 20.632], [-5.779, -3.311, 18.681], [-10.356, -0.704, 22.505], [-10.37, 1.942, 20.64], [-8.062, 0.634, 18.704], [-5.818, -0.706, 22.547], [-5.811, 1.937, 20.675], [-3.536, 0.633, 18.691], [-8.092, 3.268, 22.524], [-8.076, 5.876, 20.624], [-5.791, 4.528, 18.7], [-1.24, -0.707, 22.54], [-1.236, 1.924, 20.645], [1.015, 0.602, 18.671], [-3.505, 3.288, 22.513], [-3.489, 5.872, 20.593], [-1.164, 4.478, 18.636], [-5.761, 7.166, 22.47], [-5.802, 9.852, 20.65], [-3.563, 8.562, 18.674], [-0.114, -0.02, 15.178], [-0.911, 3.914, 15.189], [-2.313, 1.588, 15.177], [-4.225, -0.835, 15.183], [-5.748, -3.16, 15.186], [-7.309, -5.488, 15.179], [-1.616, 7.861, 15.167], [-3.088, 5.547, 15.166], [-4.965, 3.125, 15.18], [-6.488, 0.8, 15.17], [-8.079, -1.575, 15.175], [-3.795, 9.499, 15.184], [-5.725, 7.086, 15.175], [-7.321, 4.711, 15.17], [-8.846, 2.389, 15.178], [-6.907, 2.755, 15.431], [-7.659, 6.696, 15.425], [-9.337, 4.342, 15.362], [-10.967, 1.979, 15.393], [-3.588, 7.493, 15.373], [-5.245, 5.126, 15.349], [-6.15, -1.184, 15.429], [-7.809, -3.554, 15.372], [-9.475, -5.911, 15.385], [-2.062, -0.409, 15.388], [-3.717, -2.762, 15.378], [-8.568, 0.388, 15.343], [-10.23, -1.974, 15.379], [-2.851, 3.536, 15.39], [-4.476, 1.174, 15.364], [-9.339, 4.34, 13.297], [-7.821, -3.551, 13.297], [-0.38, 1.973, 13.297], [-2.05, -0.394, 13.297], [-3.72, -2.762, 13.297], [-7.669, 6.707, 13.297], [-8.58, 0.394, 13.297], [-1.139, 5.918, 13.297], [-2.809, 3.551, 13.297], [-4.48, 1.184, 13.297], [-6.15, -1.184, 13.297], [-11.01, 1.973, 13.297], [-3.569, 7.496, 13.297], [-5.239, 5.129, 13.297], [-6.91, 2.762, 13.297], [-4.859, 3.156, 13.288], [-5.619, 7.102, 13.288], [-7.289, 4.734, 13.288], [-8.96, 2.367, 13.288], [-10.63, 0.0, 13.288], [-3.189, 5.524, 13.288], [-4.1, -0.789, 13.288], [-5.771, -3.156, 13.288], [-7.441, -5.524, 13.288], [-11.389, 3.945, 13.288], [-3.948, 9.469, 13.288], [-6.53, 0.789, 13.288], [-8.2, -1.578, 13.288], [-9.871, -3.945, 13.288], [-2.43, 1.578, 13.288], [-7.289, 4.734, 11.324], [-5.771, -3.156, 11.324], [-7.441, -5.524, 11.324], [-11.389, 3.945, 11.324], [-3.948, 9.469, 11.324], [-5.619, 7.102, 11.324], [-6.53, 0.789, 11.324], [-8.2, -1.578, 11.324], [-9.871, -3.945, 11.324], [-2.43, 1.578, 11.324], [-4.1, -0.789, 11.324], [-8.96, 2.367, 11.324], [-10.63, 0.0, 11.324], [-3.189, 5.524, 11.324], [-4.859, 3.156, 11.324], [-2.809, 3.551, 11.186], [-3.569, 7.496, 11.186], [-5.239, 5.129, 11.186], [-6.91, 2.762, 11.186], [-8.58, 0.394, 11.186], [-10.25, -1.973, 11.186], [-2.05, -0.394, 11.186], [-3.72, -2.762, 11.186], [-7.669, 6.707, 11.186], [-9.339, 4.34, 11.186], [-11.01, 1.973, 11.186], [-4.48, 1.184, 11.186], [-6.15, -1.184, 11.186], [-7.821, -3.551, 11.186], [-9.491, -5.918, 11.186], [-5.239, 5.129, 9.044], [-3.72, -2.762, 9.044], [-7.669, 6.707, 9.044], [-9.339, 4.34, 9.044], [-11.01, 1.973, 9.044], [-3.569, 7.496, 9.044], [-4.48, 1.184, 9.044], [-6.15, -1.184, 9.044], [-7.821, -3.551, 9.044], [-9.491, -5.918, 9.044], [-2.05, -0.394, 9.044], [-6.91, 2.762, 9.044], [-8.58, 0.394, 9.044], [-10.25, -1.973, 9.044], [-2.809, 3.551, 9.044], [-0.759, 3.945, 9.195], [-10.63, 0.0, 9.195], [-3.189, 5.524, 9.195], [-4.859, 3.156, 9.195], [-6.53, 0.789, 9.195], [-8.2, -1.578, 9.195], [-11.389, 3.945, 9.195], [-3.948, 9.469, 9.195], [-5.619, 7.102, 9.195], [-7.289, 4.734, 9.195], [-8.96, 2.367, 9.195], [-2.43, 1.578, 9.195], [-4.1, -0.789, 9.195], [-5.771, -3.156, 9.195], [-7.441, -5.524, 9.195], [-3.189, 5.524, 7.253], [-3.948, 9.469, 7.253], [-5.619, 7.102, 7.253], [-7.289, 4.734, 7.253], [-8.96, 2.367, 7.253], [-1.519, 7.891, 7.253], [-2.43, 1.578, 7.253], [-4.1, -0.789, 7.253], [-5.771, -3.156, 7.253], [-7.441, -5.524, 7.253], [0.0, 0.0, 7.253], [-4.859, 3.156, 7.253], [-6.53, 0.789, 7.253], [-8.2, -1.578, 7.253], [-0.759, 3.945, 7.253], [-7.821, -3.551, 7.0], [-8.58, 0.394, 7.0], [-10.25, -1.973, 7.0], [-2.809, 3.551, 7.0], [-4.48, 1.184, 7.0], [-6.15, -1.184, 7.0], [-9.339, 4.34, 7.0], [-11.01, 1.973, 7.0], [-3.569, 7.496, 7.0], [-5.239, 5.129, 7.0], [-6.91, 2.762, 7.0], [-9.491, -5.918, 7.0], [-2.05, -0.394, 7.0], [-3.72, -2.762, 7.0], [-7.669, 6.707, 7.0]]}, "structure_after_dft": {"cell_A": [[-2.278, 11.836, 0.0], [-9.111, -7.891, 0.0], [0.0, 0.0, 29.547]], "symbols": ["I", "Pb", "I", "I", "Pb", "I", "I", "Pb", "I", "I", "Pb", "I", "I", "Pb", "I", "I", "Pb", "I", "I", "Pb", "I", "V", "V", "V", "V", "V", "V", "V", "V", "V", "V", "V", "V", "V", "V", "V", "N", "N", "N", "N", "N", "N", "N", "N", "N", "N", "N", "N", "N", "N", "N", "V", "V", "V", "V", "V", "V", "V", "V", "V", "V", "V", "V", "V", "V", "V", "N", "N", "N", "N", "N", "N", "N", "N", "N", "N", "N", "N", "N", "N", "N", "V", "V", "V", "V", "V", "V", "V", "V", "V", "V", "V", "V", "V", "V", "V", "N", "N", "N", "N", "N", "N", "N", "N", "N", "N", "N", "N", "N", "N", "N", "V", "V", "V", "V", "V", "V", "V", "V", "V", "V", "V", "V", "V", "V", "V", "N", "N", "N", "N", "N", "N", "N", "N", "N", "N", "N", "N", "N", "N", "N", "V", "V", "V", "V", "V", "V", "V", "V", "V", "V", "V", "V", "V", "V", "V", "N", "N", "N", "N", "N", "N", "N", "N", "N", "N", "N", "N", "N", "N", "N"], "positions_A": [[-8.043, -4.635, 22.416], [-8.054, -2.019, 20.512], [-5.778, -3.304, 18.58], [-10.36, -0.724, 22.379], [-10.354, 1.948, 20.548], [-8.032, 0.65, 18.68], [-5.804, -0.732, 22.44], [-5.786, 1.933, 20.597], [-3.514, 0.642, 18.659], [-8.084, 3.295, 22.426], [-8.084, 5.878, 20.493], [-5.819, 4.502, 18.643], [-1.252, -0.712, 22.438], [-1.234, 1.929, 20.559], [0.98, 0.605, 18.629], [-3.496, 3.327, 22.425], [-3.505, 5.872, 20.462], [-1.186, 4.497, 18.588], [-5.773, 7.161, 22.35], [-5.792, 9.841, 20.519], [-3.512, 8.583, 18.611], [-0.092, -0.085, 15.136], [-0.877, 3.951, 15.136], [-2.311, 1.643, 15.136], [-4.236, -0.815, 15.143], [-5.76, -3.161, 15.132], [-7.317, -5.494, 15.14], [-1.647, 7.91, 15.131], [-3.073, 5.479, 15.128], [-5.006, 3.122, 15.141], [-6.536, 0.792, 15.117], [-8.069, -1.554, 15.139], [-3.842, 9.51, 15.133], [-5.738, 7.084, 15.138], [-7.284, 4.74, 15.118], [-8.817, 2.39, 15.14], [-6.913, 2.762, 15.448], [-7.666, 6.702, 15.435], [-9.33, 4.34, 15.347], [-10.963, 1.971, 15.396], [-3.598, 7.471, 15.347], [-5.232, 5.132, 15.344], [-6.153, -1.181, 15.437], [-7.828, -3.55, 15.358], [-9.46, -5.921, 15.36], [-2.076, -0.377, 15.369], [-3.706, -2.755, 15.365], [-8.582, 0.391, 15.343], [-10.227, -1.938, 15.362], [-2.853, 3.529, 15.392], [-4.492, 1.182, 15.348], [-9.339, 4.34, 13.261], [-7.821, -3.551, 13.261], [-0.38, 1.973, 13.261], [-2.05, -0.394, 13.261], [-3.72, -2.762, 13.261], [-7.669, 6.707, 13.261], [-8.58, 0.394, 13.261], [-1.139, 5.918, 13.261], [-2.809, 3.551, 13.261], [-4.48, 1.184, 13.261], [-6.15, -1.184, 13.261], [-11.01, 1.973, 13.261], [-3.569, 7.496, 13.261], [-5.239, 5.129, 13.261], [-6.91, 2.762, 13.261], [-4.859, 3.156, 13.245], [-5.619, 7.102, 13.245], [-7.289, 4.734, 13.245], [-8.96, 2.367, 13.245], [-10.63, 0.0, 13.245], [-3.189, 5.524, 13.245], [-4.1, -0.789, 13.245], [-5.771, -3.156, 13.245], [-7.441, -5.524, 13.245], [-11.389, 3.945, 13.245], [-3.948, 9.469, 13.245], [-6.53, 0.789, 13.245], [-8.2, -1.578, 13.245], [-9.871, -3.945, 13.245], [-2.43, 1.578, 13.245], [-7.289, 4.734, 11.228], [-5.771, -3.156, 11.228], [-7.441, -5.524, 11.228], [-11.389, 3.945, 11.228], [-3.948, 9.469, 11.228], [-5.619, 7.102, 11.228], [-6.53, 0.789, 11.228], [-8.2, -1.578, 11.228], [-9.871, -3.945, 11.228], [-2.43, 1.578, 11.228], [-4.1, -0.789, 11.228], [-8.96, 2.367, 11.228], [-10.63, 0.0, 11.228], [-3.189, 5.524, 11.228], [-4.859, 3.156, 11.228], [-2.809, 3.551, 11.2], [-3.569, 7.496, 11.2], [-5.239, 5.129, 11.2], [-6.91, 2.762, 11.2], [-8.58, 0.394, 11.2], [-10.25, -1.973, 11.2], [-2.05, -0.394, 11.2], [-3.72, -2.762, 11.2], [-7.669, 6.707, 11.2], [-9.339, 4.34, 11.2], [-11.01, 1.973, 11.2], [-4.48, 1.184, 11.2], [-6.15, -1.184, 11.2], [-7.821, -3.551, 11.2], [-9.491, -5.918, 11.2], [-5.239, 5.129, 9.131], [-3.72, -2.762, 9.131], [-7.669, 6.707, 9.131], [-9.339, 4.34, 9.131], [-11.01, 1.973, 9.131], [-3.569, 7.496, 9.131], [-4.48, 1.184, 9.131], [-6.15, -1.184, 9.131], [-7.821, -3.551, 9.131], [-9.491, -5.918, 9.131], [-2.05, -0.394, 9.131], [-6.91, 2.762, 9.131], [-8.58, 0.394, 9.131], [-10.25, -1.973, 9.131], [-2.809, 3.551, 9.131], [-0.759, 3.945, 9.184], [-10.63, 0.0, 9.184], [-3.189, 5.524, 9.184], [-4.859, 3.156, 9.184], [-6.53, 0.789, 9.184], [-8.2, -1.578, 9.184], [-11.389, 3.945, 9.184], [-3.948, 9.469, 9.184], [-5.619, 7.102, 9.184], [-7.289, 4.734, 9.184], [-8.96, 2.367, 9.184], [-2.43, 1.578, 9.184], [-4.1, -0.789, 9.184], [-5.771, -3.156, 9.184], [-7.441, -5.524, 9.184], [-3.189, 5.524, 7.28], [-3.948, 9.469, 7.28], [-5.619, 7.102, 7.28], [-7.289, 4.734, 7.28], [-8.96, 2.367, 7.28], [-1.519, 7.891, 7.28], [-2.43, 1.578, 7.28], [-4.1, -0.789, 7.28], [-5.771, -3.156, 7.28], [-7.441, -5.524, 7.28], [0.0, 0.0, 7.28], [-4.859, 3.156, 7.28], [-6.53, 0.789, 7.28], [-8.2, -1.578, 7.28], [-0.759, 3.945, 7.28], [-7.821, -3.551, 7.019], [-8.58, 0.394, 7.019], [-10.25, -1.973, 7.019], [-2.809, 3.551, 7.019], [-4.48, 1.184, 7.019], [-6.15, -1.184, 7.019], [-9.339, 4.34, 7.019], [-11.01, 1.973, 7.019], [-3.569, 7.496, 7.019], [-5.239, 5.129, 7.019], [-6.91, 2.762, 7.019], [-9.491, -5.918, 7.019], [-2.05, -0.394, 7.019], [-3.72, -2.762, 7.019], [-7.669, 6.707, 7.019]]}}, {"contact_thickness": "6 planes", "contact_strains": [0.0203, -0.0182], "area_A2": 125.82, "weight": 0.5, "values": {"electron_barrier_eV": -0.462, "hole_barrier_eV": 2.916, "work_function_of_slab_underside_eV": 3.785, "vacuum_level_change_on_adding_sheet_eV": 0.007, "rigid_work_of_separation_J_per_m2": 0.313, "spacing_between_outer_planes_A": 3.329}, "largest_force_eV_per_A": 0.036, "structure_from_learned_potential": {"cell_A": [[-2.278, 11.836, 0.0], [-9.111, -7.891, 0.0], [0.0, 0.0, 31.685]], "symbols": ["I", "Pb", "I", "I", "Pb", "I", "I", "Pb", "I", "I", "Pb", "I", "I", "Pb", "I", "I", "Pb", "I", "I", "Pb", "I", "V", "V", "V", "V", "V", "V", "V", "V", "V", "V", "V", "V", "V", "V", "V", "N", "N", "N", "N", "N", "N", "N", "N", "N", "N", "N", "N", "N", "N", "N", "V", "V", "V", "V", "V", "V", "V", "V", "V", "V", "V", "V", "V", "V", "V", "N", "N", "N", "N", "N", "N", "N", "N", "N", "N", "N", "N", "N", "N", "N", "V", "V", "V", "V", "V", "V", "V", "V", "V", "V", "V", "V", "V", "V", "V", "N", "N", "N", "N", "N", "N", "N", "N", "N", "N", "N", "N", "N", "N", "N", "V", "V", "V", "V", "V", "V", "V", "V", "V", "V", "V", "V", "V", "V", "V", "N", "N", "N", "N", "N", "N", "N", "N", "N", "N", "N", "N", "N", "N", "N", "V", "V", "V", "V", "V", "V", "V", "V", "V", "V", "V", "V", "V", "V", "V", "N", "N", "N", "N", "N", "N", "N", "N", "N", "N", "N", "N", "N", "N", "N", "V", "V", "V", "V", "V", "V", "V", "V", "V", "V", "V", "V", "V", "V", "V", "N", "N", "N", "N", "N", "N", "N", "N", "N", "N", "N", "N", "N", "N", "N"], "positions_A": [[-13.578, 2.239, 24.644], [-13.615, 4.874, 22.756], [-11.339, 3.595, 20.801], [-15.929, 6.146, 24.629], [-15.912, 8.794, 22.766], [-13.585, 7.496, 20.797], [-11.364, 6.179, 24.674], [-11.36, 8.807, 22.779], [-9.049, 7.484, 20.865], [-13.637, 10.155, 24.63], [-13.64, 12.751, 22.717], [-11.359, 11.381, 20.778], [-6.771, 6.135, 24.685], [-6.804, 8.802, 22.836], [-4.62, 7.479, 20.858], [-9.102, 10.17, 24.666], [-9.068, 12.734, 22.712], [-6.73, 11.347, 20.816], [-11.341, 14.016, 24.599], [-11.348, 16.71, 22.795], [-9.097, 15.428, 20.828], [0.127, 0.033, 17.35], [-0.617, 3.968, 17.33], [-2.518, 1.529, 17.322], [-4.172, -0.768, 17.347], [-5.856, -3.135, 17.329], [-7.508, -5.55, 17.33], [-1.609, 7.87, 17.325], [-3.237, 5.562, 17.323], [-4.911, 3.142, 17.318], [-6.399, 0.809, 17.322], [-8.143, -1.618, 17.33], [-3.817, 9.495, 17.322], [-5.541, 7.069, 17.336], [-7.138, 4.772, 17.339], [-9.044, 2.397, 17.321], [-6.921, 2.756, 17.528], [-7.636, 6.716, 17.505], [-9.286, 4.369, 17.57], [-10.981, 1.978, 17.6], [-3.57, 7.517, 17.6], [-5.197, 5.117, 17.616], [-6.16, -1.174, 17.595], [-7.798, -3.57, 17.615], [-9.503, -5.921, 17.552], [-2.041, -0.402, 17.521], [-3.722, -2.758, 17.474], [-8.577, 0.391, 17.454], [-10.24, -1.976, 17.526], [-2.8, 3.555, 17.463], [-4.466, 1.203, 17.619], [-9.339, 4.34, 15.538], [-7.821, -3.551, 15.538], [-0.38, 1.973, 15.538], [-2.05, -0.394, 15.538], [-3.72, -2.762, 15.538], [-7.669, 6.707, 15.538], [-8.58, 0.394, 15.538], [-1.139, 5.918, 15.538], [-2.809, 3.551, 15.538], [-4.48, 1.184, 15.538], [-6.15, -1.184, 15.538], [-11.01, 1.973, 15.538], [-3.569, 7.496, 15.538], [-5.239, 5.129, 15.538], [-6.91, 2.762, 15.538], [-4.859, 3.156, 15.374], [-5.619, 7.102, 15.374], [-7.289, 4.734, 15.374], [-8.96, 2.367, 15.374], [-10.63, 0.0, 15.374], [-3.189, 5.524, 15.374], [-4.1, -0.789, 15.374], [-5.771, -3.156, 15.374], [-7.441, -5.524, 15.374], [-11.389, 3.945, 15.374], [-3.948, 9.469, 15.374], [-6.53, 0.789, 15.374], [-8.2, -1.578, 15.374], [-9.871, -3.945, 15.374], [-2.43, 1.578, 15.374], [-7.289, 4.734, 13.193], [-5.771, -3.156, 13.193], [-7.441, -5.524, 13.193], [-11.389, 3.945, 13.193], [-3.948, 9.469, 13.193], [-5.619, 7.102, 13.193], [-6.53, 0.789, 13.193], [-8.2, -1.578, 13.193], [-9.871, -3.945, 13.193], [-2.43, 1.578, 13.193], [-4.1, -0.789, 13.193], [-8.96, 2.367, 13.193], [-10.63, 0.0, 13.193], [-3.189, 5.524, 13.193], [-4.859, 3.156, 13.193], [-2.809, 3.551, 13.381], [-3.569, 7.496, 13.381], [-5.239, 5.129, 13.381], [-6.91, 2.762, 13.381], [-8.58, 0.394, 13.381], [-10.25, -1.973, 13.381], [-2.05, -0.394, 13.381], [-3.72, -2.762, 13.381], [-7.669, 6.707, 13.381], [-9.339, 4.34, 13.381], [-11.01, 1.973, 13.381], [-4.48, 1.184, 13.381], [-6.15, -1.184, 13.381], [-7.821, -3.551, 13.381], [-9.491, -5.918, 13.381], [-5.239, 5.129, 11.38], [-3.72, -2.762, 11.38], [-7.669, 6.707, 11.38], [-9.339, 4.34, 11.38], [-11.01, 1.973, 11.38], [-3.569, 7.496, 11.38], [-4.48, 1.184, 11.38], [-6.15, -1.184, 11.38], [-7.821, -3.551, 11.38], [-9.491, -5.918, 11.38], [-2.05, -0.394, 11.38], [-6.91, 2.762, 11.38], [-8.58, 0.394, 11.38], [-10.25, -1.973, 11.38], [-2.809, 3.551, 11.38], [-0.759, 3.945, 11.181], [-10.63, 0.0, 11.181], [-3.189, 5.524, 11.181], [-4.859, 3.156, 11.181], [-6.53, 0.789, 11.181], [-8.2, -1.578, 11.181], [-11.389, 3.945, 11.181], [-3.948, 9.469, 11.181], [-5.619, 7.102, 11.181], [-7.289, 4.734, 11.181], [-8.96, 2.367, 11.181], [-2.43, 1.578, 11.181], [-4.1, -0.789, 11.181], [-5.771, -3.156, 11.181], [-7.441, -5.524, 11.181], [-3.189, 5.524, 9.039], [-3.948, 9.469, 9.039], [-5.619, 7.102, 9.039], [-7.289, 4.734, 9.039], [-8.96, 2.367, 9.039], [-1.519, 7.891, 9.039], [-2.43, 1.578, 9.039], [-4.1, -0.789, 9.039], [-5.771, -3.156, 9.039], [-7.441, -5.524, 9.039], [0.0, 0.0, 9.039], [-4.859, 3.156, 9.039], [-6.53, 0.789, 9.039], [-8.2, -1.578, 9.039], [-0.759, 3.945, 9.039], [-7.821, -3.551, 9.186], [-8.58, 0.394, 9.186], [-10.25, -1.973, 9.186], [-2.809, 3.551, 9.186], [-4.48, 1.184, 9.186], [-6.15, -1.184, 9.186], [-9.339, 4.34, 9.186], [-11.01, 1.973, 9.186], [-3.569, 7.496, 9.186], [-5.239, 5.129, 9.186], [-6.91, 2.762, 9.186], [-9.491, -5.918, 9.186], [-2.05, -0.394, 9.186], [-3.72, -2.762, 9.186], [-7.669, 6.707, 9.186], [-10.25, -1.973, 7.249], [-11.01, 1.973, 7.249], [-3.569, 7.496, 7.249], [-5.239, 5.129, 7.249], [-6.91, 2.762, 7.249], [-8.58, 0.394, 7.249], [-9.491, -5.918, 7.249], [-2.05, -0.394, 7.249], [-3.72, -2.762, 7.249], [-7.669, 6.707, 7.249], [-9.339, 4.34, 7.249], [-2.809, 3.551, 7.249], [-4.48, 1.184, 7.249], [-6.15, -1.184, 7.249], [-7.821, -3.551, 7.249], [-5.771, -3.156, 7.0], [-6.53, 0.789, 7.0], [-8.2, -1.578, 7.0], [-9.871, -3.945, 7.0], [-2.43, 1.578, 7.0], [-4.1, -0.789, 7.0], [-7.289, 4.734, 7.0], [-8.96, 2.367, 7.0], [-10.63, 0.0, 7.0], [-3.189, 5.524, 7.0], [-4.859, 3.156, 7.0], [-7.441, -5.524, 7.0], [-11.389, 3.945, 7.0], [-3.948, 9.469, 7.0], [-5.619, 7.102, 7.0]]}, "structure_after_dft": {"cell_A": [[-2.278, 11.836, 0.0], [-9.111, -7.891, 0.0], [0.0, 0.0, 31.685]], "symbols": ["I", "Pb", "I", "I", "Pb", "I", "I", "Pb", "I", "I", "Pb", "I", "I", "Pb", "I", "I", "Pb", "I", "I", "Pb", "I", "V", "V", "V", "V", "V", "V", "V", "V", "V", "V", "V", "V", "V", "V", "V", "N", "N", "N", "N", "N", "N", "N", "N", "N", "N", "N", "N", "N", "N", "N", "V", "V", "V", "V", "V", "V", "V", "V", "V", "V", "V", "V", "V", "V", "V", "N", "N", "N", "N", "N", "N", "N", "N", "N", "N", "N", "N", "N", "N", "N", "V", "V", "V", "V", "V", "V", "V", "V", "V", "V", "V", "V", "V", "V", "V", "N", "N", "N", "N", "N", "N", "N", "N", "N", "N", "N", "N", "N", "N", "N", "V", "V", "V", "V", "V", "V", "V", "V", "V", "V", "V", "V", "V", "V", "V", "N", "N", "N", "N", "N", "N", "N", "N", "N", "N", "N", "N", "N", "N", "N", "V", "V", "V", "V", "V", "V", "V", "V", "V", "V", "V", "V", "V", "V", "V", "N", "N", "N", "N", "N", "N", "N", "N", "N", "N", "N", "N", "N", "N", "N", "V", "V", "V", "V", "V", "V", "V", "V", "V", "V", "V", "V", "V", "V", "V", "N", "N", "N", "N", "N", "N", "N", "N", "N", "N", "N", "N", "N", "N", "N"], "positions_A": [[-13.59, 2.239, 24.556], [-13.624, 4.871, 22.664], [-11.337, 3.623, 20.741], [-15.931, 6.141, 24.553], [-15.919, 8.819, 22.73], [-13.61, 7.531, 20.83], [-11.389, 6.15, 24.613], [-11.361, 8.807, 22.759], [-9.09, 7.503, 20.848], [-13.645, 10.208, 24.581], [-13.651, 12.755, 22.618], [-11.364, 11.362, 20.788], [-6.811, 6.169, 24.624], [-6.806, 8.803, 22.737], [-4.616, 7.464, 20.8], [-9.074, 10.19, 24.598], [-9.068, 12.738, 22.632], [-6.75, 11.363, 20.747], [-11.355, 14.012, 24.506], [-11.358, 16.72, 22.717], [-9.075, 15.457, 20.82], [0.063, 0.027, 17.348], [-0.715, 3.984, 17.339], [-2.458, 1.478, 17.343], [-4.221, -0.811, 17.349], [-5.777, -3.151, 17.344], [-7.594, -5.542, 17.345], [-1.423, 7.854, 17.335], [-3.266, 5.593, 17.342], [-4.939, 3.156, 17.337], [-6.399, 0.758, 17.338], [-8.32, -1.648, 17.34], [-3.715, 9.517, 17.341], [-5.699, 7.087, 17.341], [-7.157, 4.799, 17.346], [-9.006, 2.404, 17.345], [-6.939, 2.748, 17.573], [-7.705, 6.713, 17.587], [-9.307, 4.379, 17.596], [-10.924, 1.971, 17.638], [-3.57, 7.554, 17.571], [-5.204, 5.14, 17.652], [-6.219, -1.212, 17.605], [-7.837, -3.572, 17.62], [-9.563, -5.921, 17.622], [-2.042, -0.452, 17.58], [-3.756, -2.77, 17.549], [-8.541, 0.394, 17.546], [-10.318, -1.989, 17.635], [-2.835, 3.546, 17.491], [-4.451, 1.2, 17.627], [-9.339, 4.34, 15.529], [-7.821, -3.551, 15.529], [-0.38, 1.973, 15.529], [-2.05, -0.394, 15.529], [-3.72, -2.762, 15.529], [-7.669, 6.707, 15.529], [-8.58, 0.394, 15.529], [-1.139, 5.918, 15.529], [-2.809, 3.551, 15.529], [-4.48, 1.184, 15.529], [-6.15, -1.184, 15.529], [-11.01, 1.973, 15.529], [-3.569, 7.496, 15.529], [-5.239, 5.129, 15.529], [-6.91, 2.762, 15.529], [-4.859, 3.156, 15.403], [-5.619, 7.102, 15.403], [-7.289, 4.734, 15.403], [-8.96, 2.367, 15.403], [-10.63, 0.0, 15.403], [-3.189, 5.524, 15.403], [-4.1, -0.789, 15.403], [-5.771, -3.156, 15.403], [-7.441, -5.524, 15.403], [-11.389, 3.945, 15.403], [-3.948, 9.469, 15.403], [-6.53, 0.789, 15.403], [-8.2, -1.578, 15.403], [-9.871, -3.945, 15.403], [-2.43, 1.578, 15.403], [-7.289, 4.734, 13.232], [-5.771, -3.156, 13.232], [-7.441, -5.524, 13.232], [-11.389, 3.945, 13.232], [-3.948, 9.469, 13.232], [-5.619, 7.102, 13.232], [-6.53, 0.789, 13.232], [-8.2, -1.578, 13.232], [-9.871, -3.945, 13.232], [-2.43, 1.578, 13.232], [-4.1, -0.789, 13.232], [-8.96, 2.367, 13.232], [-10.63, 0.0, 13.232], [-3.189, 5.524, 13.232], [-4.859, 3.156, 13.232], [-2.809, 3.551, 13.402], [-3.569, 7.496, 13.402], [-5.239, 5.129, 13.402], [-6.91, 2.762, 13.402], [-8.58, 0.394, 13.402], [-10.25, -1.973, 13.402], [-2.05, -0.394, 13.402], [-3.72, -2.762, 13.402], [-7.669, 6.707, 13.402], [-9.339, 4.34, 13.402], [-11.01, 1.973, 13.402], [-4.48, 1.184, 13.402], [-6.15, -1.184, 13.402], [-7.821, -3.551, 13.402], [-9.491, -5.918, 13.402], [-5.239, 5.129, 11.392], [-3.72, -2.762, 11.392], [-7.669, 6.707, 11.392], [-9.339, 4.34, 11.392], [-11.01, 1.973, 11.392], [-3.569, 7.496, 11.392], [-4.48, 1.184, 11.392], [-6.15, -1.184, 11.392], [-7.821, -3.551, 11.392], [-9.491, -5.918, 11.392], [-2.05, -0.394, 11.392], [-6.91, 2.762, 11.392], [-8.58, 0.394, 11.392], [-10.25, -1.973, 11.392], [-2.809, 3.551, 11.392], [-0.759, 3.945, 11.218], [-10.63, 0.0, 11.218], [-3.189, 5.524, 11.218], [-4.859, 3.156, 11.218], [-6.53, 0.789, 11.218], [-8.2, -1.578, 11.218], [-11.389, 3.945, 11.218], [-3.948, 9.469, 11.218], [-5.619, 7.102, 11.218], [-7.289, 4.734, 11.218], [-8.96, 2.367, 11.218], [-2.43, 1.578, 11.218], [-4.1, -0.789, 11.218], [-5.771, -3.156, 11.218], [-7.441, -5.524, 11.218], [-3.189, 5.524, 9.094], [-3.948, 9.469, 9.094], [-5.619, 7.102, 9.094], [-7.289, 4.734, 9.094], [-8.96, 2.367, 9.094], [-1.519, 7.891, 9.094], [-2.43, 1.578, 9.094], [-4.1, -0.789, 9.094], [-5.771, -3.156, 9.094], [-7.441, -5.524, 9.094], [0.0, 0.0, 9.094], [-4.859, 3.156, 9.094], [-6.53, 0.789, 9.094], [-8.2, -1.578, 9.094], [-0.759, 3.945, 9.094], [-7.821, -3.551, 9.219], [-8.58, 0.394, 9.219], [-10.25, -1.973, 9.219], [-2.809, 3.551, 9.219], [-4.48, 1.184, 9.219], [-6.15, -1.184, 9.219], [-9.339, 4.34, 9.219], [-11.01, 1.973, 9.219], [-3.569, 7.496, 9.219], [-5.239, 5.129, 9.219], [-6.91, 2.762, 9.219], [-9.491, -5.918, 9.219], [-2.05, -0.394, 9.219], [-3.72, -2.762, 9.219], [-7.669, 6.707, 9.219], [-10.25, -1.973, 7.282], [-11.01, 1.973, 7.282], [-3.569, 7.496, 7.282], [-5.239, 5.129, 7.282], [-6.91, 2.762, 7.282], [-8.58, 0.394, 7.282], [-9.491, -5.918, 7.282], [-2.05, -0.394, 7.282], [-3.72, -2.762, 7.282], [-7.669, 6.707, 7.282], [-9.339, 4.34, 7.282], [-2.809, 3.551, 7.282], [-4.48, 1.184, 7.282], [-6.15, -1.184, 7.282], [-7.821, -3.551, 7.282], [-5.771, -3.156, 7.011], [-6.53, 0.789, 7.011], [-8.2, -1.578, 7.011], [-9.871, -3.945, 7.011], [-2.43, 1.578, 7.011], [-4.1, -0.789, 7.011], [-7.289, 4.734, 7.011], [-8.96, 2.367, 7.011], [-10.63, 0.0, 7.011], [-3.189, 5.524, 7.011], [-4.859, 3.156, 7.011], [-7.441, -5.524, 7.011], [-11.389, 3.945, 7.011], [-3.948, 9.469, 7.011], [-5.619, 7.102, 7.011]]}}], "notes_on_the_results": {"notes": ["a negative electron barrier means that there is none, and its size is overstated, by up to 0.62 eV, since in the slab's own method, which has no spin–orbit coupling, that band begins to fill so much later"]}, "run_times": ["starting structure from the learned potential PET-MAD, 2 runs (171 to 201 atoms): 80 to 115 s each on 16 vCPUs (AMD EPYC, Intel Xeon).", "r²SCAN+rVV10 relaxation in our DFT code, 2 runs (171 to 201 atoms): 1,857 to 3,542 s each on 60 vCPUs (Intel Xeon).", "r²SCAN+rVV10 single point in our DFT code, 2 runs (171 to 201 atoms): 322 to 623 s each on 60 vCPUs (AMD EPYC, Intel Xeon).", "r²SCAN+rVV10 single points on the whole and its two parts in our DFT code, 2 runs (171 to 201 atoms): 293 to 656 s each on 60 vCPUs (AMD EPYC, Intel Xeon).", "HSE06 run on the free sheet of PbI₂ for its spin–orbit shifts, without the coupling, started from r²SCAN, in our DFT code (3 atoms): 760 s on 16 vCPUs (Intel Xeon).", "HSE06 run on the free sheet of PbI₂ for its spin–orbit shifts, with the coupling, started from r²SCAN, in our DFT code (3 atoms): 3,174 s on 16 vCPUs (Intel Xeon)."]}